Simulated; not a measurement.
{"material": "GaN with Sc on 33.3% of the cation sites, as a (0001) film at 0% biaxial strain", "series": ["GaN with n Sc on cation sites, in a cell of 48 formula units, as a film at 0% strain: the number n changes", "GaN with 16 X on cation sites, in a cell of 48 formula units, as a film at 0% strain: the element X changes", "GaN with 16 Sc on cation sites, in a cell of 48 formula units, as a film: the strain changes"], "method": "Plane-wave PAW DFT in our DFT code, with static nuclei, in a neutral periodic cell of 48 formula units, Ga32Sc16N48. Structures were searched with the learned potential PET-MAD, which also proposed the steps, and relaxed on r²SCAN+rVV10's forces at the k-point (¼, ¼, ¼). Values in r²SCAN, PBEsol and LDA are each relaxed again in that functional, on its own lattice, and HSE06's are single points on the r²SCAN+rVV10 structures. Energies, gaps and charges are taken on four k-points that include Γ, after a search for lower electronic states, which also tries spin in the main method, and in the others if the gap is narrow. A gap is between the last filled and the first empty level there, a defect's included. The smooth cutoff is centred at 570 eV, or 510 eV in HSE06. The film is a bulk cell with no surfaces, whose plane is held at this strain from the same composition's stress-free wurtzite phase (positive is tensile). Its height is free. The cations are in one fixed quasi-random arrangement. Coordinations are Hoppe's effective ones, with their weighted bond lengths. The layered structure is the wurtzite's own cell, relaxed with each column's mean buckling held at zero, so it needn't be a minimum. Two cells' levels are lined up by the mean electrostatic potential at their N atoms. There is no vibrational, surface or interface energy.", "known_errors": ["The checks against measurements give mean differences, for r²SCAN+rVV10 unless another method is named. Our marks were set beforehand. A value's is in brackets, and changes between compositions or stresses have to be within 50% of their size, with 80% going the right way.", "The lattice constant a, against AlScN and GaScN films: 0.8% off on 13 values (mark 1%); the changes are 31% off; 9 of 9 go the right way. This met our marks.", "The ratio c/a, against AlScN, AlBN, GaScN and ZnMgO films: 0.9% off on 20 values (mark 1.5%); the changes are 33% off; 12 of 12 go the right way. This met our marks.", "The HSE06 gap, against AlScN, AlBN, AlYN and ZnMgO films: 12% off on 13 values (mark 10%); the changes are 39% off; 7 of 8 go the right way. This missed our marks.", "The dopant's share past which rock salt is lower than wurtzite, against where it first appears in films: 33% off on 4 values (mark 25%). This missed our marks. It's 49% against 35 to 40% in AlScN, 37% against 58% in ZnMgO, and 19% against 30% in AlCrN.", "Other dopants weren't checked, nor the effects of vacancies or strain.", "VASP's r²SCAN+rVV10 differs by 1% on 7 energies (of 339 meV per formula unit on average).", "In undoped crystals, on 33 energies (of 350 meV per formula unit on average), the differences from the RPA are 3% for r²SCAN+rVV10, 5% for r²SCAN, 9% for PBEsol, 6% for LDA and 4% for HSE06.", "A doped cell's stress-free phases are searched twice, the second time harder. So a lower form may remain.", "Another quasi-random arrangement of the dopants changed 36 energies between phases by 5% on average, and 27 meV per formula unit at most."], "energy_over_the_wurtzite_phase_meV_per_formula_unit": {"layered hexagonal (held flat)": {"r²SCAN+rVV10": 319.9, "r²SCAN": 324.5, "PBEsol": 300.1, "LDA": 308.6, "HSE06": 329.2, "methods_agree_on_the_sign": "yes"}}, "lowest_of_these": {"r²SCAN+rVV10": "wurtzite", "r²SCAN": "wurtzite", "PBEsol": "wurtzite", "LDA": "wurtzite", "HSE06": "wurtzite"}, "changes": {"from": "GaN with Sc on 33.3% of the cation sites, stress-free", "the layered hexagonal (held flat) phase's energy over the wurtzite phase's, in meV per formula unit": {"r²SCAN+rVV10": 120.2, "r²SCAN": 113.1, "PBEsol": 118.6, "LDA": 127.8, "HSE06": 120.2, "methods_agree_on_the_sign": "yes"}, "the wurtzite phase's gap, in eV": {"r²SCAN+rVV10": 0.0, "r²SCAN": 0.0, "PBEsol": 0.0, "LDA": 0.0, "HSE06": 0.0, "methods_agree_on_the_sign": "too close to tell"}, "the wurtzite phase's last filled and first empty levels, in eV": {"HSE06": [0.0, 0.0]}}, "phases": {"wurtzite": {"search": "PET-MAD relaxed 17 starts, of which 17 kept this phase, and r²SCAN+rVV10 refined 1.", "r²SCAN+rVV10": {"a_A": 3.299, "c_A": 5.19, "c_over_a": 1.573, "mean_u": 0.3864, "least_and_most_buckling_of_a_column_A": [0.46, 0.65], "volume_per_cation_site_A3": 24.46, "by_element": {"Ga": {"coordination": 4.0, "bond_A": 1.96, "bader_charge_e": 1.64}, "Sc": {"coordination": 4.0, "bond_A": 2.076, "bader_charge_e": 1.89}, "N": {"coordination": 3.9, "bond_A": 1.991, "bader_charge_e": -1.73}}, "mean_stress_in_the_plane_GPa": 0.0}, "r²SCAN": {"a_A": 3.304, "c_A": 5.207}, "PBEsol": {"a_A": 3.299, "c_A": 5.192}, "LDA": {"a_A": 3.27, "c_A": 5.141}, "gap_eV": {"r²SCAN+rVV10": 2.93, "r²SCAN": 2.94, "PBEsol": 2.49, "LDA": 2.68, "HSE06": 3.74}}, "layered hexagonal (held flat)": {"r²SCAN+rVV10": {"a_A": 3.299, "c_A": 4.829, "c_over_a": 1.464, "mean_u": 0.5, "least_and_most_buckling_of_a_column_A": [0.0, 0.0], "volume_per_cation_site_A3": 22.76, "by_element": {"Ga": {"coordination": 3.1, "bond_A": 1.87, "bader_charge_e": 1.68}, "Sc": {"coordination": 4.0, "bond_A": 2.047, "bader_charge_e": 1.88}, "N": {"coordination": 3.2, "bond_A": 1.916, "bader_charge_e": -1.75}}, "mean_stress_in_the_plane_GPa": -20.3}, "r²SCAN": {"a_A": 3.304, "c_A": 4.875}, "PBEsol": {"a_A": 3.299, "c_A": 4.822}, "LDA": {"a_A": 3.27, "c_A": 4.761}, "gap_eV": {"r²SCAN+rVV10": 2.48, "r²SCAN": 2.47, "PBEsol": 2.04, "LDA": 2.08, "HSE06": 3.25}, "last_filled_and_first_empty_levels'_shifts_from_the_wurtzite_phase_eV": {"HSE06": [0.82, 0.33]}}}, "r²SCAN+rVV10_structure_of_the_wurtzite_phase": {"cell_A": [[9.897, 0.0, 0.0], [0.0, 11.429, 0.0], [0.0, 0.0, 10.38]], "fractional_positions": {"Ga": "0.9989 0.0081 0.0000; 0.1669 0.2451 0.0002; 0.9982 0.1615 0.2512; 0.9945 0.0052 0.5026; 0.1564 0.2532 0.5017; 0.9957 0.1695 0.7517; 0.1646 0.4145 0.7531; 0.9945 0.6693 0.2554; 0.1589 0.9218 0.2542; 0.9933 0.4963 0.5070; 0.9966 0.6682 0.7466; 0.1614 0.9201 0.7500; 0.3330 0.1680 0.2591; 0.5054 0.4095 0.2571; 0.5085 0.2486 0.5015; 0.3380 0.4969 0.0060; 0.5015 0.7478 0.9988; 0.5079 0.9189 0.2555; 0.5098 0.7501 0.5042; 0.5035 0.9137 0.7476; 0.8327 0.2474 0.0002; 0.6690 0.1620 0.2559; 0.6723 0.9982 0.5035; 0.8325 0.2489 0.5033; 0.6728 0.1649 0.7491; 0.8321 0.4144 0.7515; 0.6613 0.4987 0.9995; 0.8360 0.9193 0.2552; 0.6751 0.5012 0.5043; 0.8306 0.7507 0.5043; 0.6723 0.6684 0.7515; 0.8381 0.9205 0.7482", "Sc": "0.1618 0.4114 0.2418; 0.9976 0.4973 0.9872; 0.1603 0.7545 0.0005; 0.1592 0.7525 0.4948; 0.3323 0.9994 0.0053; 0.5007 0.2532 0.0013; 0.3357 0.9991 0.4861; 0.3298 0.1641 0.7389; 0.5050 0.4178 0.7427; 0.3372 0.6708 0.2434; 0.3323 0.4961 0.4907; 0.3335 0.6677 0.7502; 0.6694 0.0001 0.9962; 0.8311 0.4128 0.2482; 0.8332 0.7542 0.9941; 0.6688 0.6681 0.2485", "N": "0.9976 0.0011 0.1898; 0.1654 0.2349 0.1893; 0.9953 0.1673 0.4405; 0.1510 0.4142 0.4411; 0.9994 0.0059 0.6904; 0.1524 0.2546 0.6894; 0.9991 0.1716 0.9404; 0.1779 0.4097 0.9461; 0.9959 0.5102 0.1860; 0.1570 0.7567 0.2047; 0.9857 0.6586 0.4449; 0.1519 0.9255 0.4401; 0.9986 0.4996 0.7000; 0.1575 0.7554 0.6976; 0.9980 0.6667 0.9322; 0.1573 0.9265 0.9386; 0.3353 0.0002 0.2135; 0.5017 0.2444 0.2040; 0.3315 0.1809 0.4505; 0.5158 0.4123 0.4477; 0.3336 0.9874 0.6891; 0.5112 0.2431 0.6900; 0.3291 0.1681 0.9390; 0.4985 0.4239 0.9414; 0.3431 0.4915 0.2000; 0.5048 0.7628 0.1858; 0.3427 0.6735 0.4461; 0.5163 0.9113 0.4427; 0.3237 0.4956 0.6896; 0.5124 0.7510 0.6916; 0.3356 0.6622 0.9563; 0.4993 0.9075 0.9353; 0.6700 0.0003 0.1982; 0.8335 0.2382 0.1889; 0.6703 0.1628 0.4448; 0.8329 0.4129 0.4494; 0.6699 0.9995 0.6936; 0.8333 0.2502 0.6915; 0.6729 0.1704 0.9360; 0.8200 0.4098 0.9411; 0.6578 0.4946 0.1877; 0.8406 0.7586 0.1942; 0.6702 0.6651 0.4485; 0.8354 0.9165 0.4451; 0.6802 0.5073 0.6913; 0.8344 0.7544 0.6947; 0.6604 0.6614 0.9414; 0.8443 0.9253 0.9342"}}, "run_times": ["one phase's search with PET-MAD, and its r²SCAN+rVV10 relaxations in our DFT code (96 atoms): 135 s on 4 vCPUs (AMD EPYC).", "one phase's search with PET-MAD, and its r²SCAN+rVV10 relaxations in our DFT code (96 atoms): 121 s on 8 vCPUs (AMD EPYC).", "one phase's r²SCAN+rVV10 relaxations in our DFT code as a clamped film, with starts and steps from PET-MAD (96 atoms): 144 s on 8 vCPUs (AMD EPYC).", "one route's r²SCAN+rVV10 relaxations and elastic bands in our DFT code, with starts and steps from PET-MAD (96 atoms): 1,992 s on 8 vCPUs (Intel Xeon).", "r²SCAN+rVV10 single points in our DFT code, with a search for lower electronic states and Bader charges (96 atoms): 1,263 s on 8 vCPUs (Intel Xeon).", "the phases, bands and saddle relaxed again in r²SCAN, in our DFT code, with steps from PET-MAD (96 atoms): 556 s on 8 vCPUs (AMD EPYC).", "r²SCAN single points in our DFT code, with a search for lower electronic states (96 atoms): 643 s on 8 vCPUs (Intel Xeon).", "the phases, bands and saddle relaxed again in PBEsol, in our DFT code, with steps from PET-MAD (96 atoms): 606 s on 8 vCPUs (Intel Xeon).", "PBEsol single points in our DFT code, with a search for lower electronic states (96 atoms): 67 s on 8 vCPUs (Intel Xeon).", "the phases, bands and saddle relaxed again in LDA, in our DFT code, with steps from PET-MAD (96 atoms): 488 s on 8 vCPUs (Intel Xeon).", "LDA single points in our DFT code, with a search for lower electronic states (96 atoms): 94 s on 8 vCPUs (Intel Xeon).", "HSE06 single points in our DFT code, with a search for lower electronic states (96 atoms): 1,062 s on 16 vCPUs (AMD EPYC)."]}